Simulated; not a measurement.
{"step": "Ti(HN(CH3)2)(N(CH3)2)(NH2)(Cp)* → Ti(N(CH3)2)(NH2)(Cp)* + HN(CH3)2*", "abbreviations": {"Cp": "cyclopentadienyl, C5H5"}, "face": "TiN(100)", "about": "Part of a network of reactions for the thermal atomic layer deposition of TiN on itself. The slab was cut from the crystal at rev-vdW-DF2's lattice (a = 4.230 Å), and is 6.4 Å thick, with its lowest 50% of atoms held and N and Ti outermost. In rev-vdW-DF2 it had the lowest surface energy of 6 endings with the film's own formula, of 6 low-index faces that aren't polar, each in its smallest cell. In rev-vdW-DF2's tests of this slab with Cl, CO and an adatom, a finer k-mesh than the energies' moved an energy of adsorption by up to 0.03 eV (1.4%), a wider cell (where the site was the same) by 0.010 eV (0.5%), and more held layers by 0.12 eV (6.2%), where the percentages are of those energies' mean size. Its low work function can bring the program's warning of density in the vacuum, but 7.5 Å more vacuum moved the energies of NH₃, NH₂ and Br by under 0.001 eV (0.1% of their binding). Vibrations are taken on a rigid slab, so by the reduced mass the stretch of a bond to one of its N, other than H's, can be a quarter or more too low.", "method": "Plane-wave PAW DFT in our DFT code. rev-vdW-DF2 made the structures and vibrations, from starts that learned potentials proposed, and r²SCAN+rVV10, optB88-vdW and RPBE are single points on those structures. optB88-vdW is close kin to rev-vdW-DF2, so their agreement shows little, and RPBE has no dispersion, so it binds large fragments too weakly. A star marks what is adsorbed. Each fragment is alone in its cell on a clean face, where a film that grows is crowded and rough. Energies are electronic, with no zero-point energy unless they say so. The slab is Ti60N60, with its lowest 60 atoms held, in a cell of 1.34 nm² by 27.5 Å, with a dipole correction. Its k-mesh is 2×2 shifted for structures and 2×2 shifted for energies, which are extrapolated from a Gaussian smearing of 0.2 eV. Each energy had a search for lower electronic states. rev-vdW-DF2's also tested for a magnet, and the other methods have spin only where it found one. Wavenumbers are with the slab held still, so by the reduced mass the stretch of a bond to one of its atoms is too low, by up to about half where that atom is much the lighter. Reactants and products are each at their lowest found, and apart, from runs that aren't among those timed here. Atoms count as bonded within 1.22 times the sum of their covalent radii plus 0.1 Å, and hollows of different stacking aren't told apart.", "search": "The learned potential PET-MAD began 18 scans and 40 guesses with the bonds half made, and refined the lowest, which it also tried at 24 other places. Another learned potential climbed from 32 copies of the lowest tops. DFT tried 4 of the lowest paths, and a lower one may exist. Moves between sites and conformers are taken to be faster than the step. One calculator jumped between all these structures, which is the likely cause of any warning on its trajectory's energy.", "known_errors": ["Against 15 barriers of small molecules on Ru, Rh, Ir and NiAl, derived from measurements (three are those of functionals that match molecular beams, one of them RPBE), the mean absolute error was 0.41 eV (46% of the mean size) in rev-vdW-DF2, 0.50 (55%) in r²SCAN+rVV10, 0.35 (39%) in optB88-vdW and 0.16 (18%) in RPBE. On average rev-vdW-DF2 put the 7 from the gas 0.56 eV (77%) too low, the 5 splittings on the surface 0.29 eV (31%) too low and the 3 recombinations 0.28 eV (22%) too high. In rev-vdW-DF2, 29 differences between them of over 0.2 eV (0.87 on average) were 58% off, and 86% had the right sign. So rev-vdW-DF2 missed our pass mark (0.2 eV and 25%, with differences under 50% off and 85% right in sign). RPBE met it. Trends between faces are barely tested. No measured case had a halogen, a precursor or a large ligand, or was on Mo or a silicide.", "In all 26 whole reactions that were checked against tabulated enthalpies (of metal halides, carbonyls and RuO₄), all four methods put the way from the gaseous precursor to the film too far uphill, by a mean 1.6 to 1.9 eV a molecule (47% to 57% of the mean size). Their spread doesn't show this error, and how it's shared among the steps is unknown.", "A random 162 steps were searched again on PET-MAD alone, about three times as hard and from another seed. In rev-vdW-DF2 its top was over 0.1 eV lower (about 14% of a typical barrier) in 24, and that much higher in 11. Only 10 of the lower ones were converged saddles that lead to the products, and those were at most 0.5 eV lower.", "As a test of the program alone, VASP made r²SCAN+rVV10 single points on the same structures for 1099 steps of smaller fragments without spin. Its barriers differed from our DFT code's by a mean 0.004 eV (0.6% of their mean size), and by at most 0.03."], "outcome": "The top is a saddle that was converged on DFT's forces, with a negative curvature along its mode. DFT relaxations from its two sides gave the structures before and after it. Those could stop at 0.05 eV/Å, so either may be a shelf and no true minimum.", "top_above_the_reactants_eV": {"rev-vdW-DF2": 0.33, "r²SCAN+rVV10": 0.32, "optB88-vdW": 0.32, "RPBE": 0.23, "range": "0.10 eV, 33% of their mean size (0.01 eV without RPBE)"}, "reaction_energy_eV": {"rev-vdW-DF2": -1.55, "r²SCAN+rVV10": -1.51, "optB88-vdW": -1.49, "RPBE": -1.49, "range": "0.06 eV, 4% of their mean size (0.06 eV without RPBE)", "signs": "agree"}, "rates": {"about": "By transition-state theory, at kT/h over the highest in free energy of the top and the two sides, with no tunnelling, diffusion or count of equivalent paths. Where two fragments meet, a constant is per site, and is to be multiplied by both coverages. The adsorbate's atoms vibrate harmonically on a rigid slab, with imaginary modes and those under 50 cm⁻¹ raised to that, which understates the entropy of what is loosely bound.", "°C": [200, 300, 400], "forward": {"rev-vdW-DF2_zero_point_change_to_the_top_eV": -0.04, "rev-vdW-DF2_prefactor_over_the_top_at_300_°C_per_s": "6.8e+12", "log10_rate_constant_per_s": {"rev-vdW-DF2": [9.6, 10.2, 10.6], "r²SCAN+rVV10": [9.8, 10.3, 10.7], "optB88-vdW": [9.8, 10.4, 10.8], "RPBE": [10.7, 11.1, 11.4], "range": [1.1, 0.9, 0.8], "range_without_RPBE": [0.2, 0.2, 0.2]}}, "backward": {"rev-vdW-DF2_zero_point_change_to_the_top_eV": -0.08, "rev-vdW-DF2_prefactor_over_the_top_at_300_°C_per_s": "4.4e+12", "log10_rate_constant_per_s": {"rev-vdW-DF2": [-6.6, -3.2, -0.8], "r²SCAN+rVV10": [-6.1, -2.8, -0.5], "optB88-vdW": [-5.8, -2.5, -0.2], "RPBE": [-5.0, -1.8, 0.4], "range": [1.6, 1.4, 1.2], "range_without_RPBE": [0.8, 0.7, 0.6]}}}, "in_rev-vdW-DF2": {"apart": {"Ti(HN(CH3)2)(N(CH3)2)(NH2)(Cp)*": "Ti to 1 N and 4 Ti; N to 1 Ti (×2)", "Ti(N(CH3)2)(NH2)(Cp)*": "Ti to 1 N and 4 Ti; N to 1 Ti (×2)", "HN(CH3)2*": "N to 1 Ti"}, "along_the_path": {"before": {"eV_against_the_top_on_the_structures_mesh": -0.28, "parting_Ti1–N6_Å": 2.28, "bonded": "Ti to 1 N and 4 Ti; N to 1 Ti (×2)"}, "top": {"eV_against_the_top_on_the_structures_mesh": 0.0, "parting_Ti1–N6_Å": 3.16, "bonded": "Ti to 1 N and 4 Ti; N to 1 Ti (×2)"}, "after": {"eV_against_the_top_on_the_structures_mesh": -1.78, "parting_Ti1–N6_Å": 4.91, "bonded": "Ti to 1 N and 4 Ti; N to 1 Ti (×3)"}}, "at_the_top": {"bonds_to_the_slab_Å": {"Ti1–N(s)": [1.98], "Ti1–Ti(s)": [2.9, 2.96, 3.07, 3.17], "N16–Ti(s)": [2.23], "N31–Ti(s)": [2.19]}, "own_bonds_Å": {"C2–N6": 1.46, "N6–C8": 1.47, "Ti1–N16": 2.1, "C12–N16": 1.47, "N16–C17": 1.47, "C21–C23": 1.41, "Ti1–C25": 2.34, "C23–C25": 1.42, "C25–C27": 1.45, "C21–C29": 1.41, "C27–C29": 1.42, "Ti1–N31": 2.04}, "bader_charge_e": -0.28, "bader_charges_e": {"Ti1": 1.64, "C2": 0.3, "N6": -1.01, "C8": 0.33, "C12": 0.3, "N16": -1.15, "C17": 0.31, "C21": -0.06, "C23": -0.08, "C25": -0.27, "C27": -0.25, "C29": -0.06, "N31": -1.26}, "work_function_eV": {"clean": 3.18, "with_it": 2.87}, "d_band_centre_of_the_bonded_atoms_when_clean_eV": 0.79, "moment_of_the_cell_μB": 0.48, "largest_move_of_a_slab_atom_Å": 0.18, "wavenumbers_cm-1": "50i 55 70 82 93 97 111 125 130 136 138 158 177 180 200 211 224 235 256 258 275 298 314 320 342 351 400 410 500 511 527 569 593 602 633 642 666 737 779 816 830 845 876 903 940 971 995 1007 1010 1032 1053 1056 1062 1084 1104 1109 1115 1147 1192 1217 1224 1310 1339 1365 1380 1390 1407 1412 1415 1418 1425 1430 1435 1443 1447 1458 1463 1465 1486 2829 2834 2859 2872 2873 2877 2901 2961 2996 3018 3041 3044 3047 3058 3089 3102 3121 3330 3372 3452", "structure_Å": "Ti1 0.00 0.00 2.06; C2 -2.74 3.30 2.97; H3 -3.48 3.01 2.21; H4 -3.28 3.75 3.83; H5 -2.09 4.09 2.55; N6 -1.94 2.14 3.34; H7 -2.56 1.33 3.51; C8 -1.17 2.41 4.56; H9 -0.57 1.54 4.84; H10 -1.81 2.70 5.41; H11 -0.48 3.25 4.37; C12 2.94 -0.40 2.82; H13 3.87 -0.99 2.64; H14 2.84 -0.29 3.91; H15 3.08 0.58 2.36; N16 1.78 -1.10 2.23; C17 1.81 -2.46 2.80; H18 2.78 -2.95 2.54; H19 1.76 -2.44 3.91; H20 1.00 -3.08 2.41; C21 -3.39 -1.29 3.69; H22 -4.43 -1.09 3.93; C23 -2.27 -0.74 4.33; H24 -2.30 -0.09 5.21; C25 -1.08 -1.24 3.72; H26 -0.12 -1.30 4.24; C27 -1.50 -2.14 2.66; H28 -0.89 -2.96 2.27; C29 -2.92 -2.18 2.69; H30 -3.55 -2.88 2.14; N31 0.89 1.84 2.18; H32 0.24 2.59 2.43; H33 1.78 2.02 2.65; Ti(s) -1.28 -1.84 -0.04; Ti(s) 0.99 1.88 0.00; Ti(s) 1.73 -1.10 0.00; Ti(s) -2.00 1.15 -0.12; N(s) -0.14 0.02 0.08"}}, "notes": ["Whatever has over nine atoms other than H is in a wider cell than the rest. Each energy is taken against its own cell's clean slab."], "run_times": ["a search for a fragment's poses with the learned potential PET-MAD (153 atoms): 2,516 s on 16 vCPUs (Intel Xeon).", "a search for a step's saddles with the learned potential PET-MAD (153 atoms): 3,110 s on 16 vCPUs (AMD EPYC).", "rev-vdW-DF2 search for a saddle and its ends in our DFT code, with the learned potential PET-MAD choosing the steps, 2 runs (153 atoms): 4,739 to 20,461 s each on 16 vCPUs (Intel Xeon).", "rev-vdW-DF2 relaxation of a slab in our DFT code (120 atoms): 53 s on 16 vCPUs (AMD EPYC).", "rev-vdW-DF2 single point on a slab in our DFT code, with a search for lower electronic states, 3 runs (120 to 153 atoms): 42 to 694 s each on 16 vCPUs (AMD EPYC).", "r²SCAN+rVV10 single point on a slab in our DFT code, with a search for lower electronic states, 2 runs (120 to 153 atoms): 413 to 3,309 s each on 16 vCPUs (Intel Xeon).", "optB88-vdW single point on a slab in our DFT code, with a search for lower electronic states, 2 runs (120 to 153 atoms): 58 to 464 s each on 16 vCPUs (AMD EPYC).", "RPBE single point on a slab in our DFT code, with a search for lower electronic states, 2 runs (120 to 153 atoms): 42 to 419 s each on 16 vCPUs (AMD EPYC, Intel Xeon).", "searches for saddles and their ends with a learned potential, and not DFT (153 atoms): 36 s on one shared H100.", "rev-vdW-DF2 force constants of an adsorbate by finite differences in our DFT code, 6 runs (153 atoms): 1,315 to 2,103 s each on 16 vCPUs (AMD EPYC)."]}